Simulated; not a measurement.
{"property": "XPS core-level shifts at a defect", "host": "rutile TiO₂", "formula": "TiO2", "space_group": "P4_2/mnm", "defect": "Ga on a site of Ti next to a vacancy of O", "symbol": "Ga_Ti–v_O(+1)", "charge": 1, "series": ["Core-level shifts of Ga in rutile TiO₂", "Core-level shifts of the host's atoms around a guest on a site of Ti next to a vacancy of O in rutile TiO₂"], "method": "Every value is calculated by DFT, and not measured, in the plane-wave PAW program VASP 6.6.1. The cell has 144 sites, on a lattice from r²SCAN in our DFT code, with one mean-value k-point, a cutoff of 410 eV, a finer grid for the density than usual and the PAW files Ga_d_GW, O and Ti_sv. The start is the lowest state of this charge in an earlier search of many sites, shapes and spins, in r²SCAN and HSE06. Its relaxation is in the meta-GGA r²SCAN, as a closed shell. That state's bonds, charges and core levels are used to choose at most three atoms, within 5.5 Å of the defect. On that structure, r²SCAN, the screened hybrid HSE06 and the GGA PBEsol give each one's binding energy as the difference of two total energies (ΔSCF), without and with a whole core hole. Its electron leaves the cell, the valence electrons relax, and the atoms and the other core electrons are held. The hole has no spin, and there is no spin–orbit coupling. Such an energy holds a constant of the PAW file, so only its shift is given, from a reference in the same supercell. Our own code aligns each cell with the perfect one by its far atoms' core levels, and takes out the potential of a charged defect's images, as Kumagai and Oba's point charges (Phys. Rev. B 89, 195205) in the crystal's calculated static permittivity. Bader charges are from critic2, with the smooth valence density summed in the whole density's basins, so they can differ from all-electron ones. The warm-ups start from neutral atoms' density, which in a charged cell draws a harmless warning from VASP's mixer (BRMIX).", "definitions": "A positive shift is to a higher binding energy. It's that between two peaks of one sample, with one Fermi level, in the limit of few defects. A defect that moves the Fermi level also moves all the peaks together, which isn't counted. A charged defect's own potential is counted, with no screening by free carriers or by a nearby defect of the other sign. The initial-state part is from the Kohn–Sham core level in the ground state, and the screening part is the rest, which is negative where the electrons screen the hole better than at the reference. The final state is the one that an SCF with a closed shell reached, and there are no satellites, widths or intensities. Few atoms lie beside a dilute defect, so a shift doesn't show that its peak could be seen. A small v is a vacancy.", "lab_check": "This method missed its lab check, whose mark was a mean miss of 25%. On 36 shifts of a host's atom with one or two known bonds changed, r²SCAN's mean miss was 0.63 eV, or 56% of the measured shifts' mean size (59% in HSE06 and 52% in PBEsol). Of the 34 that were measured at 0.3 eV or more, it gave 33 the right sign and 1 almost no shift, but it gave the smaller shift of Si–H in silicon the wrong sign. All are lines of O, C, Si, Ge or As, so no metal's line was checked, and none was measured at a lone defect in a bulk crystal. They are of the same bond at a surface, at an interface or in a film, where its strain, screening and charge differ. Our shift was too large in 13 of the 14 where our defect was charged (mostly O–H), and too small in 15 of the 22 where it was neutral. On 6 shifts between two forms of a guest, mostly in heavily doped or implanted samples, r²SCAN's mean miss was 2.55 eV (89%), with every sign right. Most of that miss is from two shifts in SiO₂ between forms of opposite charge, which it made about 2.5 times too large.", "known_error": "In our tests in r²SCAN, a cell about twice as large moved 35 shifts at 16 charged defects by a mean 0.02 eV (1.5% of their mean size) and at most 0.08, and 12 shifts at 6 neutral ones by a mean 0.04 eV (6%) and at most 0.15, at a deep defect in silicon. A cutoff of 600 eV with harder PAW files for the light elements moved 20 shifts by a mean 0.01 eV (0.7%). Like atoms' core levels in the perfect cells differ by up to 0.04 eV, and mostly by under 0.01, so a shift of under 0.1 eV means little. Searching 61 defects again, with three times the random moves, found a lower state at 7 of their 183 stable charges (4%).", "lines": [{"line": "Ga 2p", "atom": "Ga1", "which": "the defect's own Ga", "neighbours_in_r²SCAN": "5 O at 1.86 to 1.97 Å", "Bader_charge_in_r²SCAN_e": 1.97, "against": "the line of Ga_Ti(-1) in the same crystal", "shift_eV": {"r²SCAN": 0.28, "HSE06": 0.32, "PBEsol": 0.27}, "agreement_between_methods": "The three methods agree on the sign. They span 0.05 eV, or 17% of their mean size.", "parts_in_r²SCAN_eV": {"initial_state": 0.35, "screening": -0.07}, "alignment_and_images_included_in_r²SCAN_eV": -0.07, "reference_sites_in_r²SCAN": [{"neighbours": "6 O at 1.97 to 1.99 Å", "Bader_charge_e": 2.02}]}, {"line": "O 1s", "atom": "O3", "which": "the O whose bonds the defect changes most, or one of several such, which is on or near a site of its own, 1.9 Å from the nearest part of the defect", "neighbours_in_r²SCAN": "1 Ga at 1.89 Å and 2 Ti at 1.90 to 2.05 Å", "Bader_charge_in_r²SCAN_e": -1.22, "against": "the line of O in the perfect crystal", "shift_eV": {"r²SCAN": 0.29, "HSE06": 0.28, "PBEsol": 0.28}, "agreement_between_methods": "The three methods agree on the sign. They span 0.01 eV, or 4% of their mean size.", "parts_in_r²SCAN_eV": {"initial_state": 0.1, "screening": 0.19}, "alignment_and_images_included_in_r²SCAN_eV": -0.09, "reference_sites_in_r²SCAN": [{"neighbours": "3 Ti at 1.95 to 1.98 Å", "Bader_charge_e": -1.17}]}, {"line": "Ti 2p", "atom": "Ti8", "which": "the Ti whose bonds the defect changes most, or one of several such, which is on or near a site of its own, 2.3 Å from the nearest part of the defect", "neighbours_in_r²SCAN": "5 O at 1.78 to 1.93 Å", "Bader_charge_in_r²SCAN_e": 2.28, "against": "the line of Ti in the perfect crystal", "shift_eV": {"r²SCAN": -0.31, "HSE06": -0.39, "PBEsol": -0.28}, "agreement_between_methods": "The three methods agree on the sign. They span 0.11 eV, or 34% of their mean size.", "parts_in_r²SCAN_eV": {"initial_state": -0.47, "screening": 0.16}, "alignment_and_images_included_in_r²SCAN_eV": -0.09, "reference_sites_in_r²SCAN": [{"neighbours": "6 O at 1.95 to 1.98 Å", "Bader_charge_e": 2.35}]}], "structure_in_r²SCAN": {"shape": "One Ga lies on a 6-fold site of Ti, with 5 O at 1.86 to 1.97 Å. A 3-fold site of O is empty, 2.19 Å from the Ga.", "largest_force_eV_per_Å": 0.03, "triplet_above_the_closed_shell_at_this_structure_and_k_point_eV": 2.43, "nearest_and_most_shifted_atoms": {"columns": "atom, x, y and z (Å from the defect's middle), Bader charge (e), and initial-state shift (eV; Ga 2p, O 1s and Ti 2p) from its own site in the perfect crystal, or for one of the defect's own atoms from its reference", "rows": ["Ga1 0.527 -0.520 -0.808 +1.97 +0.35", "O2 1.322 -1.340 -2.272 -1.20 -0.04", "O3 1.198 -1.202 0.816 -1.22 +0.10", "O4 1.726 1.018 -0.661 -1.19 +0.00", "O5 -0.499 0.491 -2.139 -1.18 -0.03", "O6 -1.018 -1.726 -0.658 -1.19 +0.01", "Ti7 0.527 -0.546 2.469 +2.28 -0.36", "Ti8 -2.130 2.126 0.800 +2.28 -0.47", "O9 -0.991 2.750 2.230 -1.19 +0.02", "O10 -2.760 0.984 2.230 -1.19 +0.02", "O11 -2.760 0.985 -0.615 -1.19 +0.01", "O12 -0.988 2.755 -0.617 -1.19 +0.02", "O13 1.697 1.017 2.266 -1.20 -0.01", "O14 -1.027 -1.708 2.266 -1.19 -0.01", "Ti15 0.398 -0.391 -3.680 +2.36 -0.07", "O16 -0.493 0.486 3.760 -1.17 +0.06", "Ti17 -1.856 1.866 3.738 +2.36 +0.11", "O18 1.312 -1.318 3.855 -1.12 +0.46", "O19 -3.386 3.380 0.803 -1.15 +0.41", "O20 -2.808 -3.572 2.281 -1.17 -0.10", "O21 4.066 -4.080 -2.187 -1.16 +0.12"]}, "references": {"Ga_Ti(-1)": "One Ga lies on a 6-fold site of Ti, with 6 O at 1.97 to 1.99 Å."}, "primitive_cell_Å": ["0.0000 0.0000 2.9532", "4.5962 0.0000 0.0000", "0.0000 4.5962 0.0000"], "supercell_matrix": [[3, 0, 2], [-3, 2, 0], [-3, 0, 2]], "nearest_image_Å": 12.8}, "run_times": ["r²SCAN relaxation in VASP, with core levels and a triplet's single point, 2 runs (143 to 144 atoms): 1,053 to 1,866 s each on 16 vCPUs (AMD EPYC, Intel Xeon).", "r²SCAN relaxation of the perfect cell in VASP, with core levels (144 atoms): 301 s on 16 vCPUs (AMD EPYC).", "r²SCAN single point in VASP, and its Bader charges in critic2, 3 runs (143 to 144 atoms): 384 to 515 s each on 16 vCPUs (AMD EPYC, Intel Xeon).", "r²SCAN single points without a core hole and with each, in VASP, from a semilocal warm-up, 4 runs (143 to 144 atoms): 491 to 932 s each on 16 vCPUs (Intel Xeon).", "HSE06 single point without a core hole, in VASP, from a semilocal warm-up, 3 runs (143 to 144 atoms): 1,464 to 2,952 s each on 16 vCPUs (AMD EPYC, Intel Xeon).", "HSE06 single point with a core hole, in VASP, from a semilocal warm-up, 6 runs (143 to 144 atoms): 1,479 to 5,541 s each on 16 vCPUs (AMD EPYC, Intel Xeon).", "PBEsol single points without a core hole and with each, in VASP, from a semilocal warm-up, 4 runs (143 to 144 atoms): 248 to 779 s each on 16 vCPUs (AMD EPYC).", "PBEsol single point without a core hole, in VASP, from a semilocal warm-up (144 atoms): 177 s on 16 vCPUs (Intel Xeon)."]}